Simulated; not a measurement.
{"material": "amorphous La₀.₈Al₀.₂O₁.₂₉N₀.₁₄ on Si₃Ge", "family": "amorphous insulators on silicon, germanium and other cubic channels", "design": {"channel": "Si3Ge", "host": "La", "guest": "Al", "share": 0.2, "nitrogen": 0.1}, "what": "one periodic stack of amorphous La₀.₈Al₀.₂O₁.₂₉N₀.₁₄ and Si₃Ge(001), with two interfaces", "formula": "Al9La36Ge24N7O73Si64", "method": "A stack is periodic, with two abrupt interfaces on Si₃Ge(001), and has no native oxide, interlayer, hydrogen or fixed charge. The insulator has just enough extra anions to take the electrons of the faces' cut bonds. The channel is an unstrained, ordered cell of eight atoms, and not a random alloy. The insulator was melted and quenched between the faces by the learned potential PET-MAD, with every mass set to 25 u, under restraints that keep the channel whole, its back bonds free of anions, the anions apart and the film unpolarised. Then r²SCAN relaxed it for up to about eight steps at one k-point, with the channel's inner planes held, and lined up the two sides by the potentials at their atoms. The insulator's edges are medians over 6 cells of the glass alone, which PET-MAD quenched and r²SCAN relaxed. They are from PBE0 with 1/ε∞ of exact exchange, in one snapshot of PET-MAD's zero-point and 300 K vibrations. The channel's edges are HSE06's at r²SCAN's lattice, with the valence edge raised as spin–orbit coupling raises r²SCAN's. The code is our DFT code, but for the channel's lattice and spin–orbit shift and the glass's ε∞, which are VASP's.", "check_against_measurements": {"summary": "This method failed its check, against internal photoemission from one group on 12 channels and photoemission from seven groups on silicon. Between channels, a change in the insulator's conduction edge over the channel's valence edge was 0.68 eV off (root mean square), where 0.5 was allowed and predicting no change gives 0.70. A change of insulator was 0.69 eV off for electrons, against 0.64, and 0.87 for holes, against 0.92. Without silica, both were about twice as far off as predicting no change. Against internal photoemission, the conduction edges of insulators other than silica lay 0.5 eV too low on silicon, on average, and 0.5 eV too high on germanium. Barriers for holes were 0.7 eV too high on average, and Al₂O₃'s and HfO₂'s on silicon 0.9 to 2.3 eV too high. Nine of the alloy channels weren't compared, SiGe among them. The channel's gap, which the barrier for electrons subtracts, is unchecked, as are the density, the permittivity and the bonds.", "properties": {}}, "caveats": ["The potential feels no long-range field, and it sets where the ions near the interface end up, and so the interface's dipole. Melting eight pairs again in r²SCAN moved their mean barriers by up to 0.7 eV, and the standard errors leave that out.", "A stack has a gap if r²SCAN gives it over 0.3 eV at its one k-point. The others are averaged in, and the mean is unsound if they are the majority.", "By our own rule, a cell is partly crystallised if its cations' strongest Bragg peak is over half a perfect crystal's. Glassy ones have 0.15 to 0.4 of it, and some lie between.", "The hybrid's gaps of these glasses can miss those of real films by about 2 eV either way. Silica's is 9.9 eV against a measured 8.9 (Afanas'ev and Stesmans, 2000)."], "against_photoemission": "This very pair wasn't compared. In the check's AlLaO₃ on Si, the insulator's conduction edge over the channel's valence edge is within 0.1 eV of one group's measured value, and the barrier for holes is 0.36 eV above what follows from that group's gap of the insulator. Nitrogen moves the valence edge, and this design may miss by another amount.", "this_stack": {"electron_barrier_ev": 1.452, "hole_barrier_ev": 1.805, "r2scan_gap_at_one_k_point_ev": 0.017}, "mean_of_all_stacks": {"electron_barrier_ev": 1.719, "hole_barrier_ev": 1.539, "percent_with_a_gap": 80.0}, "partly_crystallised": false, "strongest_bragg_peak_of_the_cations": 0.262, "mean_atom_of_the_channel_faces": {"bonds_to_insulator_anions": 2.0, "bonds_to_insulator_cations": 0.062, "bonds_along_the_face": 0.0, "share_with_under_four_bonds": 0.0}, "largest_force_left_ev_angstrom": 0.548, "quench_ps": 13.8, "structure_from_learned_potential": {"lattice_angstrom": [[10.99, 0.0, 0.0], [0.0, 10.99, 0.0], [0.0, 0.0, 33.19]], "sites_fractional": [["Si", 0.0256, 0.0063, 0.4163], ["Si", 0.2283, 0.2079, 0.419], ["Si", 0.9823, 0.4819, 0.4117], ["Si", 0.2797, 0.7676, 0.4142], ["Si", 0.4808, 0.9774, 0.4166], ["Si", 0.7794, 0.2703, 0.4183], ["Si", 0.5249, 0.5159, 0.4155], ["Si", 0.7404, 0.7113, 0.4224], ["Ge", 0.1337, 0.3665, 0.3756], ["Si", 0.3759, 0.119, 0.3744], ["Ge", 0.1291, 0.867, 0.3733], ["Si", 0.3844, 0.6242, 0.3738], ["Ge", 0.6262, 0.3654, 0.3755], ["Si", 0.8828, 0.1215, 0.3761], ["Ge", 0.6346, 0.868, 0.3802], ["Si", 0.8749, 0.6244, 0.3731], ["Si", 0.9991, 0.2488, 0.3326], ["Ge", 0.2506, 0.9993, 0.3308], ["Si", 0.9982, 0.7486, 0.3316], ["Ge", 0.2537, 0.5004, 0.3322], ["Si", 0.4968, 0.2467, 0.3326], ["Ge", 0.7526, 0.9997, 0.3342], ["Si", 0.5059, 0.7525, 0.3329], ["Ge", 0.7486, 0.4981, 0.3314], ["Si", 0.1236, 0.1264, 0.2897], ["Si", 0.3764, 0.3736, 0.2897], ["Si", 0.1236, 0.6264, 0.2897], ["Si", 0.3764, 0.8736, 0.2897], ["Si", 0.6236, 0.1264, 0.2897], ["Si", 0.8764, 0.3736, 0.2897], ["Si", 0.6236, 0.6264, 0.2897], ["Si", 0.8764, 0.8736, 0.2897], ["Si", 0.9986, 0.0014, 0.2493], ["Si", 0.2514, 0.2486, 0.2493], ["Si", 0.9986, 0.5014, 0.2493], ["Si", 0.2514, 0.7486, 0.2493], ["Si", 0.4986, 0.0014, 0.2493], ["Si", 0.7514, 0.2486, 0.2493], ["Si", 0.4986, 0.5014, 0.2493], ["Si", 0.7514, 0.7486, 0.2493], ["Ge", 0.1236, 0.3736, 0.2079], ["Si", 0.3764, 0.1264, 0.2079], ["Ge", 0.1236, 0.8736, 0.2079], ["Si", 0.3764, 0.6264, 0.2079], ["Ge", 0.6236, 0.3736, 0.2079], ["Si", 0.8764, 0.1264, 0.2079], ["Ge", 0.6236, 0.8736, 0.2079], ["Si", 0.8764, 0.6264, 0.2079], ["Si", 0.9986, 0.2486, 0.1656], ["Ge", 0.2514, 0.0014, 0.1656], ["Si", 0.9986, 0.7486, 0.1656], ["Ge", 0.2514, 0.5014, 0.1656], ["Si", 0.4986, 0.2486, 0.1656], ["Ge", 0.7514, 0.0014, 0.1656], ["Si", 0.4986, 0.7486, 0.1656], ["Ge", 0.7514, 0.5014, 0.1656], ["Si", 0.1236, 0.1264, 0.1242], ["Si", 0.3764, 0.3736, 0.1242], ["Si", 0.1236, 0.6264, 0.1242], ["Si", 0.3764, 0.8736, 0.1242], ["Si", 0.6236, 0.1264, 0.1242], ["Si", 0.8764, 0.3736, 0.1242], ["Si", 0.6236, 0.6264, 0.1242], ["Si", 0.8764, 0.8736, 0.1242], ["Si", 0.9964, 0.0025, 0.0814], ["Si", 0.2515, 0.2493, 0.0842], ["Si", 0.0003, 0.4972, 0.0821], ["Si", 0.2443, 0.7583, 0.0836], ["Si", 0.5007, 0.9963, 0.0835], ["Si", 0.7556, 0.2483, 0.0835], ["Si", 0.5022, 0.4962, 0.0859], ["Si", 0.7585, 0.744, 0.0828], ["Ge", 0.1141, 0.3559, 0.0415], ["Si", 0.3765, 0.1241, 0.0436], ["Ge", 0.1107, 0.8709, 0.0368], ["Si", 0.3833, 0.633, 0.0505], ["Ge", 0.6232, 0.368, 0.0434], ["Si", 0.8782, 0.1322, 0.0391], ["Ge", 0.6323, 0.8701, 0.0433], ["Si", 0.8797, 0.6225, 0.0379], ["Si", 0.0015, 0.2257, 0.9841], ["Ge", 0.2278, 0.0277, 0.9991], ["Si", 0.0231, 0.7117, 0.9915], ["Ge", 0.2512, 0.5096, 0.0122], ["Si", 0.5206, 0.2217, 0.0027], ["Ge", 0.7426, 0.0056, 0.9983], ["Si", 0.5162, 0.7279, 0.006], ["Ge", 0.7239, 0.5112, 0.9982], ["O", 0.2211, 0.7068, 0.4556], ["O", 0.3139, 0.9411, 0.6226], ["O", 0.2965, 0.1792, 0.7834], ["O", 0.0371, 0.1606, 0.7615], ["O", 0.3163, 0.489, 0.9638], ["Al", 0.134, 0.3824, 0.5578], ["O", 0.4699, 0.1717, 0.61], ["O", 0.5163, 0.0388, 0.4607], ["O", 0.1853, 0.8314, 0.5315], ["O", 0.2161, 0.9549, 0.7538], ["O", 0.4422, 0.7956, 0.9718], ["Al", 0.8439, 0.0242, 0.9286], ["N", 0.9566, 0.9481, 0.4581], ["O", 0.5043, 0.6104, 0.864], ["La", 0.0251, 0.7866, 0.858], ["O", 0.7683, 0.8552, 0.7046], ["La", 0.247, 0.4896, 0.4617], ["La", 0.1023, 0.6161, 0.6722], ["La", 0.8491, 0.4688, 0.4937], ["O", 0.1851, 0.6629, 0.8826], ["La", 0.8661, 0.1565, 0.6001], ["O", 0.9389, 0.3102, 0.6424], ["O", 0.4405, 0.5286, 0.7026], ["O", 0.5994, 0.618, 0.9864], ["O", 0.2297, 0.4433, 0.7956], ["O", 0.7233, 0.1024, 0.9044], ["O", 0.2957, 0.2759, 0.4572], ["O", 0.0225, 0.5473, 0.4561], ["La", 0.3683, 0.9912, 0.8235], ["La", 0.1473, 0.2736, 0.648], ["O", 0.4687, 0.9223, 0.8821], ["O", 0.2121, 0.4938, 0.5284], ["La", 0.9478, 0.1428, 0.4862], ["La", 0.3108, 0.6097, 0.8288], ["O", 0.7247, 0.448, 0.9492], ["O", 0.1532, 0.4289, 0.698], ["La", 0.3323, 0.8085, 0.9148], ["O", 0.1364, 0.1569, 0.9798], ["O", 0.6609, 0.4191, 0.6862], ["Al", 0.3696, 0.2002, 0.5673], ["O", 0.101, 0.4833, 0.6014], ["O", 0.467, 0.4623, 0.4573], ["N", 0.5236, 0.4154, 0.7765], ["La", 0.8962, 0.7668, 0.7581], ["La", 0.3705, 0.3077, 0.8362], ["O", 0.683, 0.8079, 0.7975], ["O", 0.2631, 0.9835, 0.9488], ["O", 0.8423, 0.154, 0.8226], ["O", 0.8302, 0.3775, 0.7623], ["La", 0.5147, 0.9575, 0.6261], ["La", 0.8243, 0.3186, 0.9043], ["La", 0.3827, 0.8949, 0.5031], ["Al", 0.9089, 0.088, 0.7795], ["La", 0.6655, 0.5921, 0.8181], ["O", 0.3763, 0.7887, 0.7874], ["La", 0.1957, 0.942, 0.6777], ["O", 0.9892, 0.7317, 0.9458], ["O", 0.5639, 0.9977, 0.7024], ["O", 0.9354, 0.1477, 0.9455], ["Al", 0.7221, 0.012, 0.7026], ["O", 0.8905, 0.6346, 0.8163], ["O", 0.0506, 0.0514, 0.6351], ["Al", 0.3835, 0.6597, 0.6791], ["O", 0.7434, 0.3187, 0.5829], ["O", 0.1995, 0.9164, 0.8654], ["Al", 0.5766, 0.4848, 0.7291], ["N", 0.93, 0.9482, 0.8902], ["O", 0.7303, 0.2411, 0.4655], ["O", 0.8923, 0.6232, 0.6543], ["Al", 0.2349, 0.7961, 0.7599], ["La", 0.1595, 0.0061, 0.5729], ["La", 0.1237, 0.0794, 0.9007], ["O", 0.919, 0.9339, 0.7953], ["O", 0.6124, 0.1128, 0.9871], ["La", 0.2214, 0.6649, 0.5766], ["O", 0.7724, 0.4172, 0.8441], ["La", 0.9716, 0.4335, 0.8104], ["O", 0.6333, 0.6073, 0.4314], ["O", 0.9614, 0.054, 0.548], ["O", 0.9913, 0.3592, 0.9634], ["La", 0.5506, 0.8223, 0.743], ["O", 0.6626, 0.5655, 0.5972], ["N", 0.381, 0.8689, 0.4309], ["O", 0.7762, 0.0792, 0.6579], ["O", 0.0932, 0.7796, 0.6178], ["O", 0.3148, 0.1454, 0.8748], ["N", 0.8876, 0.3743, 0.4309], ["La", 0.512, 0.1172, 0.9108], ["O", 0.3008, 0.6158, 0.6375], ["La", 0.9117, 0.8627, 0.644], ["O", 0.5601, 0.0923, 0.8258], ["La", 0.6859, 0.7295, 0.5524], ["O", 0.5484, 0.309, 0.8788], ["La", 0.7403, 0.9691, 0.8429], ["O", 0.4687, 0.308, 0.5431], ["O", 0.0289, 0.8117, 0.7011], ["La", 0.8278, 0.2936, 0.7029], ["La", 0.1359, 0.4876, 0.9216], ["O", 0.5045, 0.8217, 0.5554], ["O", 0.1382, 0.6167, 0.9914], ["O", 0.3527, 0.0704, 0.5369], ["O", 0.9833, 0.3545, 0.5361], ["Al", 0.186, 0.1137, 0.7523], ["La", 0.6851, 0.6505, 0.6632], ["O", 0.5028, 0.7628, 0.6711], ["La", 0.3129, 0.3709, 0.7386], ["O", 0.7871, 0.1032, 0.7419], ["La", 0.0158, 0.7667, 0.4836], ["O", 0.0141, 0.3723, 0.8756], ["O", 0.6547, 0.6256, 0.7382], ["La", 0.5022, 0.2457, 0.478], ["O", 0.2762, 0.7376, 0.711], ["O", 0.7993, 0.7161, 0.4676], ["O", 0.3096, 0.4455, 0.8823], ["O", 0.2242, 0.1555, 0.7022], ["N", 0.1171, 0.1185, 0.4371], ["O", 0.4686, 0.2771, 0.9615], ["La", 0.5623, 0.3678, 0.6044], ["O", 0.7217, 0.8223, 0.6116], ["La", 0.495, 0.4698, 0.9223], ["La", 0.6694, 0.2676, 0.8042], ["La", 0.887, 0.486, 0.5975], ["O", 0.8852, 0.6217, 0.5407], ["O", 0.1279, 0.7214, 0.7893], ["N", 0.2124, 0.2484, 0.5794]]}, "structure_after_r2scan": {"lattice_angstrom": [[10.99, 0.0, 0.0], [0.0, 10.99, 0.0], [0.0, 0.0, 33.19]], "sites_fractional": [["Si", 0.0251, 0.0156, 0.4156], ["Si", 0.2279, 0.2198, 0.417], ["Si", 0.982, 0.4841, 0.4111], ["Si", 0.2785, 0.7734, 0.4137], ["Si", 0.4794, 0.9861, 0.4147], ["Si", 0.7728, 0.2786, 0.4175], ["Si", 0.5226, 0.5194, 0.414], ["Si", 0.7419, 0.713, 0.4173], ["Ge", 0.1318, 0.3722, 0.3741], ["Si", 0.3737, 0.1255, 0.373], ["Ge", 0.125, 0.8697, 0.3732], ["Si", 0.3814, 0.628, 0.373], ["Ge", 0.6219, 0.3684, 0.3739], ["Si", 0.8789, 0.1277, 0.3758], ["Ge", 0.6342, 0.8736, 0.3789], ["Si", 0.8769, 0.6237, 0.3703], ["Si", 0.999, 0.2503, 0.3324], ["Ge", 0.2501, 0.0001, 0.331], ["Si", 0.9992, 0.7495, 0.3306], ["Ge", 0.2543, 0.5025, 0.3315], ["Si", 0.4964, 0.2474, 0.3313], ["Ge", 0.7537, 0.0021, 0.3332], ["Si", 0.5061, 0.7544, 0.3328], ["Ge", 0.7485, 0.4976, 0.3306], ["Si", 0.1236, 0.1264, 0.2897], ["Si", 0.3764, 0.3736, 0.2897], ["Si", 0.1236, 0.6264, 0.2897], ["Si", 0.3764, 0.8736, 0.2897], ["Si", 0.6236, 0.1264, 0.2897], ["Si", 0.8764, 0.3736, 0.2897], ["Si", 0.6236, 0.6264, 0.2897], ["Si", 0.8764, 0.8736, 0.2897], ["Si", 0.9986, 0.0014, 0.2493], ["Si", 0.2514, 0.2486, 0.2493], ["Si", 0.9986, 0.5014, 0.2493], ["Si", 0.2514, 0.7486, 0.2493], ["Si", 0.4986, 0.0014, 0.2493], ["Si", 0.7514, 0.2486, 0.2493], ["Si", 0.4986, 0.5014, 0.2493], ["Si", 0.7514, 0.7486, 0.2493], ["Ge", 0.1236, 0.3736, 0.2079], ["Si", 0.3764, 0.1264, 0.2079], ["Ge", 0.1236, 0.8736, 0.2079], ["Si", 0.3764, 0.6264, 0.2079], ["Ge", 0.6236, 0.3736, 0.2079], ["Si", 0.8764, 0.1264, 0.2079], ["Ge", 0.6236, 0.8736, 0.2079], ["Si", 0.8764, 0.6264, 0.2079], ["Si", 0.9986, 0.2486, 0.1656], ["Ge", 0.2514, 0.0014, 0.1656], ["Si", 0.9986, 0.7486, 0.1656], ["Ge", 0.2514, 0.5014, 0.1656], ["Si", 0.4986, 0.2486, 0.1656], ["Ge", 0.7514, 0.0014, 0.1656], ["Si", 0.4986, 0.7486, 0.1656], ["Ge", 0.7514, 0.5014, 0.1656], ["Si", 0.1236, 0.1264, 0.1242], ["Si", 0.3764, 0.3736, 0.1242], ["Si", 0.1236, 0.6264, 0.1242], ["Si", 0.3764, 0.8736, 0.1242], ["Si", 0.6236, 0.1264, 0.1242], ["Si", 0.8764, 0.3736, 0.1242], ["Si", 0.6236, 0.6264, 0.1242], ["Si", 0.8764, 0.8736, 0.1242], ["Si", 0.9964, 0.0032, 0.0809], ["Si", 0.251, 0.2479, 0.0847], ["Si", 0.9959, 0.5005, 0.082], ["Si", 0.2428, 0.7593, 0.0835], ["Si", 0.4999, 0.9973, 0.0834], ["Si", 0.754, 0.2507, 0.0838], ["Si", 0.5009, 0.4978, 0.0862], ["Si", 0.7557, 0.7471, 0.0824], ["Ge", 0.1206, 0.3656, 0.0429], ["Si", 0.3771, 0.1276, 0.0437], ["Ge", 0.1126, 0.8737, 0.035], ["Si", 0.3841, 0.6364, 0.0509], ["Ge", 0.6225, 0.3724, 0.0437], ["Si", 0.8784, 0.1371, 0.0398], ["Ge", 0.6299, 0.8739, 0.0423], ["Si", 0.8765, 0.6256, 0.0371], ["Si", 0.9968, 0.2277, 0.9847], ["Ge", 0.2323, 0.0315, 0.999], ["Si", 0.0205, 0.7131, 0.9911], ["Ge", 0.254, 0.5164, 0.0119], ["Si", 0.5181, 0.2297, 0.0035], ["Ge", 0.7388, 0.014, 0.9988], ["Si", 0.5145, 0.7302, 0.0055], ["Ge", 0.7211, 0.5145, 0.9983], ["O", 0.2208, 0.7183, 0.4558], ["O", 0.3047, 0.9644, 0.6208], ["O", 0.2753, 0.197, 0.7831], ["O", 0.0207, 0.186, 0.7581], ["O", 0.3145, 0.4984, 0.963], ["Al", 0.1278, 0.4114, 0.5602], ["O", 0.4597, 0.195, 0.6108], ["O", 0.5131, 0.0515, 0.4578], ["O", 0.1747, 0.8617, 0.5293], ["O", 0.1994, 0.9733, 0.7524], ["O", 0.4398, 0.7923, 0.97], ["Al", 0.8332, 0.0359, 0.9294], ["N", 0.9566, 0.9609, 0.4579], ["O", 0.4917, 0.6316, 0.8654], ["La", 0.0137, 0.7926, 0.8644], ["O", 0.7529, 0.8781, 0.7059], ["La", 0.2482, 0.5027, 0.4666], ["La", 0.0908, 0.6365, 0.6691], ["La", 0.8435, 0.4882, 0.4929], ["O", 0.1829, 0.6753, 0.8828], ["La", 0.8477, 0.1773, 0.6002], ["O", 0.9181, 0.3314, 0.6421], ["O", 0.4198, 0.546, 0.7037], ["O", 0.598, 0.6211, 0.9855], ["O", 0.2028, 0.462, 0.7964], ["O", 0.7133, 0.1152, 0.9044], ["O", 0.2939, 0.2888, 0.455], ["O", 0.0265, 0.5516, 0.454], ["La", 0.3543, 0.0102, 0.8229], ["La", 0.1274, 0.2929, 0.6485], ["O", 0.4689, 0.9407, 0.8793], ["O", 0.2091, 0.5246, 0.5318], ["La", 0.9389, 0.1562, 0.4847], ["La", 0.3013, 0.6246, 0.8285], ["O", 0.7208, 0.453, 0.949], ["O", 0.1307, 0.4485, 0.6974], ["La", 0.3404, 0.8172, 0.9121], ["O", 0.1294, 0.1542, 0.9808], ["O", 0.6435, 0.4439, 0.6882], ["Al", 0.3612, 0.2262, 0.5682], ["O", 0.0887, 0.5032, 0.6041], ["O", 0.4686, 0.4687, 0.4564], ["N", 0.4977, 0.4305, 0.7776], ["La", 0.8953, 0.7914, 0.7606], ["La", 0.3492, 0.3238, 0.8367], ["O", 0.6786, 0.8245, 0.7992], ["O", 0.2753, 0.9972, 0.9483], ["O", 0.8295, 0.1835, 0.8218], ["O", 0.8152, 0.4142, 0.7637], ["La", 0.5096, 0.9889, 0.6346], ["La", 0.821, 0.328, 0.9042], ["La", 0.3675, 0.9184, 0.5004], ["Al", 0.8936, 0.1173, 0.7786], ["La", 0.6597, 0.6139, 0.82], ["O", 0.3614, 0.807, 0.7865], ["La", 0.1831, 0.9587, 0.6763], ["O", 0.9906, 0.7211, 0.944], ["O", 0.5518, 0.0254, 0.7032], ["O", 0.9277, 0.1586, 0.9454], ["Al", 0.7113, 0.0359, 0.7031], ["O", 0.8805, 0.657, 0.8192], ["O", 0.0356, 0.0729, 0.6334], ["Al", 0.3695, 0.6823, 0.6821], ["O", 0.7321, 0.342, 0.5799], ["O", 0.192, 0.9257, 0.8661], ["Al", 0.5538, 0.5038, 0.7314], ["N", 0.9202, 0.9613, 0.8908], ["O", 0.723, 0.2462, 0.4638], ["O", 0.8753, 0.6516, 0.6518], ["Al", 0.2192, 0.8155, 0.7599], ["La", 0.1478, 0.0332, 0.5727], ["La", 0.119, 0.0852, 0.9032], ["O", 0.9035, 0.9643, 0.7933], ["O", 0.6085, 0.1206, 0.9869], ["La", 0.2378, 0.7059, 0.577], ["O", 0.7589, 0.4395, 0.8474], ["La", 0.9617, 0.4556, 0.8126], ["O", 0.6336, 0.6117, 0.4263], ["O", 0.9467, 0.0792, 0.5471], ["O", 0.9956, 0.3642, 0.9663], ["La", 0.5443, 0.8498, 0.7473], ["O", 0.6462, 0.5856, 0.6018], ["N", 0.3789, 0.8781, 0.4275], ["O", 0.7532, 0.0909, 0.6552], ["O", 0.0857, 0.8067, 0.6155], ["O", 0.3035, 0.1568, 0.8744], ["N", 0.8822, 0.3807, 0.4291], ["La", 0.4986, 0.1295, 0.9128], ["O", 0.2943, 0.6434, 0.6382], ["La", 0.8953, 0.8823, 0.6434], ["O", 0.5522, 0.0989, 0.8173], ["La", 0.6578, 0.7438, 0.5563], ["O", 0.5339, 0.3164, 0.8765], ["La", 0.7304, 0.9897, 0.8428], ["O", 0.4565, 0.339, 0.545], ["O", 0.0124, 0.8339, 0.6985], ["La", 0.8158, 0.3248, 0.706], ["La", 0.1303, 0.5025, 0.9233], ["O", 0.4629, 0.8011, 0.5479], ["O", 0.1359, 0.619, 0.9926], ["O", 0.3607, 0.1046, 0.5329], ["O", 0.9808, 0.3861, 0.5355], ["Al", 0.1683, 0.1314, 0.751], ["La", 0.6698, 0.6719, 0.6678], ["O", 0.4879, 0.7878, 0.6759], ["La", 0.2892, 0.3896, 0.7395], ["O", 0.775, 0.1323, 0.7403], ["La", 0.0122, 0.7809, 0.4834], ["O", 0.0074, 0.3897, 0.8766], ["O", 0.6296, 0.6456, 0.741], ["La", 0.4943, 0.253, 0.4827], ["O", 0.2545, 0.7561, 0.7109], ["O", 0.8072, 0.7195, 0.4609], ["O", 0.3015, 0.4607, 0.8829], ["O", 0.2103, 0.1735, 0.701], ["N", 0.1182, 0.1273, 0.4337], ["O", 0.4649, 0.2881, 0.9626], ["La", 0.5538, 0.3885, 0.6076], ["O", 0.6917, 0.8536, 0.6118], ["La", 0.4902, 0.4804, 0.9219], ["La", 0.6489, 0.2896, 0.8076], ["La", 0.8735, 0.5084, 0.597], ["O", 0.8542, 0.6408, 0.5394], ["O", 0.1085, 0.7421, 0.7878], ["N", 0.2016, 0.2695, 0.5791]]}, "definitions": "The barrier for holes is the channel's valence edge less the insulator's, and that for electrons is the insulator's conduction edge less the channel's. By our own rule, the glass's valence edge passes over one filled level for every 20 anions, which in oxides usually puts it 0.2 to 0.7 eV under the highest, and with nitrogen can put it further. Its conduction edge passes over up to as many empty levels that are spread over fewer than ten atoms.", "run_times": ["r²SCAN and HSE06 on the channel's crystal in our DFT code (8 atoms): 120 s on 16 vCPUs (Intel Xeon).", "melt, quench and vibrations of the glass with PET-MAD, 6 runs (97 atoms): 1,445 to 1,793 s each on 4 vCPUs (AMD EPYC).", "r²SCAN relaxation of the glass in our DFT code, 6 runs (97 atoms): 278 to 640 s each on 16 vCPUs (AMD EPYC, Intel Xeon).", "levels of the glass in our DFT code, once with HSE06 and twice with dielectric-dependent PBE0, 6 runs (97 atoms): 256 to 972 s each on 16 vCPUs (AMD EPYC, Intel Xeon).", "melt and quench of the insulator on the channel with PET-MAD, 10 runs (213 atoms): 917 to 1,190 s each on 16 vCPUs (AMD EPYC, Intel Xeon).", "r²SCAN relaxation of the stack in our DFT code, 10 runs (213 atoms): 337 to 644 s each on 16 vCPUs (Intel Xeon)."]}